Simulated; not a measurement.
{"material": "amorphous SiO₂/largely crystalline HfO₂ with an oxide layer of Hg, at 3.6×10¹⁴ cations/cm²", "family": "thinner and thicker dipole layers between amorphous silica and largely crystalline hafnia", "design": {"dopant": "Hg", "codopant": null, "share": 50, "cations": 4}, "added_cations_1e14_per_cm2": {"Hg": 3.63}, "method": "Learned potentials made this structure. NEP89 quenched the two films, and PET-MAD relaxed them, and then, with every mass set to 25 u, melted the middle of the stack at 5000 K, held it at 3200 K for 4.5 ps, cooled it to 1400 K in 9 ps and then to 100 K, and relaxed it. r²SCAN at 500 eV (PAW, Γ point, dipole correction) then relaxed it for up to 12 steps, towards 0.12 eV/Å. Atoms tagged 0 stayed where the potentials put them, and those tagged 2 moved as one body. The undoped stacks' and crystalline oxides' values were calculated beforehand in the DFT code, with the same PAW files. A threshold shift is the vacuum step of a blank, which is the same stack with a layer of HfO₂, less this stack's. The blank's layer has as many cations as this one. What HSE06 adds to the blank is taken from a blank with eight. No cell was tested for whether bonds still join the silica to the hafnia.", "check_against_measurements": "At this dose the method failed its check. With La, Al and Y, mean shifts from the blank were 0.165 V off, where predicting no shift gives 0.166, though the three came out in the measured order. From the stack with no layer, which wasn't the check's zero, they were 0.05 V off. The measured values were interpolated or scaled from other doses, and the other elements and quantities are unchecked at this one. No measured shift was compared for Hg.", "limits": "There is no silicon channel, gate metal or fixed charge, and the layer was put at the interface by hand. The potentials have no explicit long-range electrostatics. PET-MAD's energies favour large dipoles more than r²SCAN's do, so it probably exaggerates differences between layers. The slab's free faces can set its gap. The melt's height is fixed by an assumed volume for each oxide, which the added thickness mostly repeats.", "note": "This is one small glass. Its step scatters from glass to glass by 0.6 to 1.2 V, depending on the layer, so only the mean of many is a prediction. A state's shares are as the DFT code divides it among the atoms, and another division would give other shares.", "zero_of_the_shifts": "The blank only adds HfO₂ to HfO₂, which should shift nothing, yet its vacuum step lies 0.21 ± 0.05 V from that of the stack with no layer, for an unknown cause. So the zero of these shifts is unsure by about that much, and those from the blank were mostly more negative than the measured ones.", "threshold_shift_of_all_cells_V": {"mean": -0.625, "standard_error": 0.087, "cells": 96, "mean_from_the_stack_with_no_layer": -0.365}, "r2SCAN": {"vacuum_step_hafnia_less_silica_eV": -1.794, "slab_gap_eV": 2.706, "highest_filled_state_shares": {"Si": 0.03, "O": 0.8, "Hf": 0.01, "Hg": 0.16}, "lowest_empty_state_shares": {"Si": 0.05, "O": 0.54, "Hf": 0.08, "Hg": 0.33}, "threshold_shift_V": -0.375, "largest_force_left_eV_per_angstrom": 0.06, "dopants": {"Hg": {"effective_coordination_number": 2.51, "oxygen_bond_angstrom": 2.078, "share_of_its_oxygens_on_Si": 0.88, "share_of_its_oxygens_on_Hf": 0.25}}, "Si_O_Si_bridges": 41, "oxygens_on_one_Si": 14, "O_O_bonds": 0}, "structure_from_the_learned_potentials": {"cell_angstrom": [10.5, 10.5, 28.0], "elements": "Si Si O O Si O Si O Si Si O O O O O O Si O O Si O O Si O O O O O Si O O O O Si O O Si Si O O Si O Si Si O O Si Si O O O O O O Si O O O O O O O Si O O Si O Si Si O O Si O O O O O O Hf O Hf O O O Hf O O O O O O O Hf O O Hf O O O Hf O Hf Hf Hf Hf O Hf O Hf Hf O Hf O O O O O Hf O O Hf Hf O O Hf Hf O O O O O O O O O Hf Hf O O O Hf O Hf Hf O O Hg O Hg O Hg Hg", "tags": "01010000111000011101111001001111111001100001110001010110001110011110111022211112211121111122122211112122122121122121211221212111121112221121111211111111", "positions_angstrom": [[4.026, 0.804, 6.185], [8.278, 4.22, 13.428], [7.85, 9.579, 5.338], [7.945, 6.463, 11.117], [6.425, 9.243, 6.096], [7.815, 1.216, 8.552], [9.622, 6.257, 6.014], [5.628, 2.714, 8.832], [4.239, 7.796, 12.059], [2.758, 2.631, 10.648], [0.679, 5.78, 11.835], [0.784, 2.546, 5.494], [5.471, 4.987, 5.545], [0.204, 5.222, 5.313], [9.85, 6.064, 7.632], [5.499, 6.808, 11.917], [6.693, 1.795, 9.601], [2.07, 9.949, 9.654], [6.724, 6.075, 7.606], [6.545, 5.664, 11.4], [10.299, 4.405, 9.775], [3.665, 3.906, 10.238], [0.225, 4.262, 11.349], [9.876, 7.841, 5.667], [8.093, 5.905, 5.504], [4.376, 9.304, 11.501], [2.8, 4.302, 5.433], [1.184, 4.244, 7.506], [3.983, 9.109, 14.813], [5.782, 0.526, 10.114], [1.374, 6.373, 9.35], [2.206, 2.013, 9.275], [8.066, 3.105, 14.651], [4.858, 4.108, 9.136], [5.886, 5.052, 10.035], [3.598, 0.368, 7.718], [8.024, 10.09, 8.462], [1.432, 6.926, 10.898], [4.091, 7.896, 13.713], [4.524, 2.376, 6.028], [1.084, 0.961, 5.797], [5.212, 10.276, 5.712], [9.383, 9.387, 5.908], [2.0, 0.614, 13.738], [6.917, 4.585, 12.607], [3.693, 1.521, 11.44], [1.238, 4.073, 5.894], [2.177, 0.593, 8.507], [4.113, 4.438, 7.686], [6.402, 1.941, 16.381], [6.049, 7.687, 5.698], [2.962, 7.088, 11.385], [2.629, 0.649, 5.316], [8.095, 9.164, 9.797], [8.047, 2.236, 16.09], [6.734, 9.429, 7.698], [9.28, 9.691, 7.514], [1.032, 0.646, 7.384], [7.417, 2.571, 10.801], [1.471, 3.217, 11.482], [0.668, 8.342, 11.11], [10.432, 10.447, 5.215], [4.257, 4.004, 6.128], [9.546, 3.829, 12.432], [8.743, 5.567, 14.235], [0.952, 9.971, 10.869], [10.245, 0.336, 10.372], [0.467, 5.274, 8.526], [4.885, 0.367, 11.447], [5.932, 0.56, 12.658], [1.58, 0.095, 12.271], [6.55, 6.152, 6.011], [5.386, 9.798, 21.973], [7.852, 8.379, 20.63], [2.836, 9.922, 22.086], [3.514, 10.479, 14.092], [1.095, 10.33, 14.838], [8.667, 9.981, 18.856], [1.982, 2.978, 16.089], [10.359, 9.95, 22.129], [9.688, 1.376, 21.776], [2.021, 2.166, 14.196], [0.069, 8.221, 20.036], [1.126, 10.194, 18.548], [9.455, 4.713, 21.643], [1.406, 6.255, 18.345], [9.565, 6.536, 16.56], [9.013, 6.293, 19.034], [1.899, 3.509, 18.252], [0.198, 4.592, 20.032], [2.947, 6.58, 22.014], [7.876, 4.527, 20.459], [4.935, 1.28, 17.94], [0.451, 3.038, 21.923], [8.321, 6.405, 22.104], [6.607, 9.984, 20.403], [8.802, 2.727, 17.45], [0.838, 1.469, 16.777], [5.152, 5.284, 19.903], [0.246, 6.06, 14.794], [5.416, 1.323, 20.167], [5.208, 8.538, 17.753], [4.091, 8.262, 21.524], [1.781, 3.034, 20.397], [9.63, 9.543, 14.832], [2.604, 8.289, 20.11], [1.492, 9.985, 20.48], [10.159, 9.29, 16.853], [4.143, 1.076, 21.777], [9.804, 0.796, 17.925], [4.243, 6.676, 17.507], [9.513, 8.054, 21.681], [0.261, 6.465, 21.985], [3.479, 4.46, 16.282], [2.681, 4.827, 20.169], [10.479, 1.445, 19.961], [5.668, 1.766, 22.785], [3.691, 4.771, 18.307], [3.764, 9.952, 18.03], [8.538, 2.985, 22.485], [6.817, 6.354, 20.586], [10.397, 5.082, 18.007], [7.926, 0.895, 21.055], [4.73, 3.159, 18.435], [4.21, 4.963, 21.678], [3.813, 6.308, 15.502], [9.095, 10.041, 12.955], [0.456, 4.373, 16.105], [7.193, 7.697, 17.487], [3.367, 3.04, 21.847], [6.226, 10.238, 18.379], [5.296, 9.246, 15.733], [3.382, 1.421, 16.59], [5.439, 6.792, 21.96], [2.621, 1.171, 20.255], [1.574, 6.489, 20.416], [7.563, 6.8, 15.638], [5.394, 8.189, 19.826], [5.899, 4.318, 22.465], [5.772, 6.119, 15.18], [2.07, 10.265, 16.836], [0.047, 7.881, 14.269], [9.134, 8.137, 18.232], [6.728, 2.832, 21.545], [2.165, 5.89, 14.487], [7.893, 8.45, 14.82], [8.512, 8.268, 12.022], [8.752, 0.78, 15.884], [7.59, 7.324, 8.882], [2.889, 8.476, 15.855], [5.894, 1.196, 14.515], [8.63, 1.146, 11.65]]}, "structure_after_r2SCAN": {"cell_angstrom": [10.5, 10.5, 28.0], "elements": "Si Si O O Si O Si O Si Si O O O O O O Si O O Si O O Si O O O O O Si O O O O Si O O Si Si O O Si O Si Si O O Si Si O O O O O O Si O O O O O O O Si O O Si O Si Si O O Si O O O O O O Hf O Hf O O O Hf O O O O O O O Hf O O Hf O O O Hf O Hf Hf Hf Hf O Hf O Hf Hf O Hf O O O O O Hf O O Hf Hf O O Hf Hf O O O O O O O O O Hf Hf O O O Hf O Hf Hf O O Hg O Hg O Hg Hg", "tags": "01010000111000011101111001001111111001100001110001010110001110011110111022211112211121111122122211112122122121122121211221212111121112221121111211111111", "positions_angstrom": [[4.026, 0.804, 6.185], [8.202, 4.209, 13.3], [7.85, 9.579, 5.338], [7.969, 6.389, 11.084], [6.425, 9.243, 6.096], [7.815, 1.216, 8.552], [9.622, 6.257, 6.014], [5.628, 2.714, 8.832], [4.223, 7.785, 11.942], [2.757, 2.633, 10.645], [0.631, 5.776, 11.827], [0.784, 2.546, 5.494], [5.471, 4.987, 5.545], [0.204, 5.222, 5.313], [9.85, 6.064, 7.632], [5.516, 6.85, 11.794], [6.679, 1.781, 9.584], [2.046, 9.914, 9.605], [6.724, 6.075, 7.606], [6.531, 5.66, 11.32], [10.282, 4.4, 9.752], [3.671, 3.9, 10.238], [0.205, 4.251, 11.313], [9.876, 7.841, 5.667], [8.093, 5.905, 5.504], [4.31, 9.285, 11.371], [2.8, 4.302, 5.433], [1.184, 4.244, 7.506], [3.941, 9.095, 14.667], [5.758, 0.51, 10.06], [1.377, 6.354, 9.342], [2.2, 2.003, 9.284], [8.004, 3.111, 14.526], [4.848, 4.099, 9.12], [5.876, 5.067, 9.962], [3.598, 0.368, 7.718], [8.024, 10.09, 8.462], [1.404, 6.911, 10.878], [4.064, 7.875, 13.588], [4.524, 2.376, 6.028], [1.084, 0.961, 5.797], [5.212, 10.276, 5.712], [9.383, 9.387, 5.908], [1.925, 0.582, 13.614], [6.824, 4.546, 12.507], [3.688, 1.516, 11.43], [1.238, 4.073, 5.894], [2.177, 0.593, 8.507], [4.113, 4.438, 7.686], [6.345, 1.955, 16.256], [6.049, 7.687, 5.698], [2.94, 7.039, 11.336], [2.629, 0.649, 5.316], [8.059, 9.15, 9.794], [7.985, 2.239, 15.947], [6.734, 9.429, 7.698], [9.28, 9.691, 7.514], [1.032, 0.646, 7.384], [7.392, 2.541, 10.8], [1.467, 3.235, 11.465], [0.631, 8.318, 11.064], [10.432, 10.447, 5.215], [4.257, 4.004, 6.128], [9.512, 3.81, 12.368], [8.644, 5.579, 14.068], [0.884, 9.944, 10.769], [10.178, 0.293, 10.247], [0.467, 5.274, 8.526], [4.848, 0.336, 11.377], [5.888, 0.431, 12.607], [1.507, 0.104, 12.147], [6.55, 6.152, 6.011], [5.267, 9.761, 21.776], [7.732, 8.342, 20.433], [2.717, 9.885, 21.889], [3.436, 10.45, 13.957], [1.032, 10.282, 14.709], [8.554, 9.97, 18.7], [1.882, 2.957, 15.933], [10.24, 9.912, 21.932], [9.568, 1.338, 21.579], [1.93, 2.133, 14.06], [-0.047, 8.189, 19.847], [1.018, 10.153, 18.357], [9.335, 4.676, 21.446], [1.277, 6.209, 18.152], [9.438, 6.488, 16.409], [8.883, 6.268, 18.889], [1.815, 3.462, 18.067], [0.073, 4.548, 19.831], [2.828, 6.542, 21.817], [7.756, 4.49, 20.262], [4.855, 1.257, 17.767], [0.332, 3.001, 21.726], [8.201, 6.368, 21.907], [6.488, 9.946, 20.206], [8.748, 2.738, 17.298], [0.754, 1.438, 16.616], [5.033, 5.251, 19.712], [0.168, 6.02, 14.595], [5.296, 1.286, 19.97], [5.086, 8.509, 17.568], [3.972, 8.224, 21.327], [1.661, 2.997, 20.2], [9.547, 9.52, 14.704], [2.484, 8.251, 19.913], [1.373, 9.948, 20.283], [10.014, 9.263, 16.711], [4.023, 1.038, 21.58], [9.719, 0.749, 17.758], [4.154, 6.629, 17.332], [9.394, 8.017, 21.484], [0.141, 6.428, 21.788], [3.401, 4.415, 16.104], [2.562, 4.789, 19.972], [10.371, 1.407, 19.774], [5.549, 1.728, 22.588], [3.597, 4.732, 18.126], [3.668, 9.94, 17.888], [8.419, 2.948, 22.288], [6.698, 6.316, 20.39], [10.251, 5.048, 17.816], [7.807, 0.858, 20.858], [4.647, 3.131, 18.265], [4.091, 4.925, 21.481], [3.748, 6.261, 15.336], [9.132, 10.003, 12.813], [0.357, 4.35, 15.917], [7.069, 7.67, 17.322], [3.248, 3.002, 21.65], [6.125, 10.199, 18.189], [5.251, 9.266, 15.581], [3.306, 1.406, 16.426], [5.32, 6.754, 21.764], [2.502, 1.133, 20.058], [1.455, 6.452, 20.219], [7.48, 6.783, 15.477], [5.265, 8.156, 19.632], [5.78, 4.281, 22.268], [5.706, 6.075, 15.018], [2.013, 10.255, 16.676], [-0.023, 7.854, 14.173], [8.988, 8.111, 18.078], [6.609, 2.795, 21.348], [2.094, 5.888, 14.336], [7.816, 8.431, 14.656], [8.515, 8.198, 11.952], [8.671, 0.781, 15.723], [7.572, 7.338, 8.853], [2.87, 8.45, 15.727], [5.839, 1.177, 14.411], [8.594, 1.109, 11.615]]}, "run_times": ["melt and quench of 2 cells with the learned potential PET-MAD, 64 runs (152 atoms): 1,968 to 5,319 s each on 4 vCPUs (AMD EPYC, Intel Xeon).", "r²SCAN relaxation, 122 runs (152 atoms): 125 to 1,780 s each on 16 vCPUs (AMD EPYC, Intel Xeon).", "HSE06 single point, 4 runs (152 atoms): 335 to 426 s each on 16 vCPUs (AMD EPYC)."]}